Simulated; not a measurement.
{"formula": "SrAu2Al2", "space_group": "P4/nmm", "property": "orbital make-up of the electronic states", "method": {"name": "r²SCAN, with Löwdin's projections of the states", "program": "our DFT code", "known_error": "In our tests on 61 crystals, our DFT code and VASP agreed within 0.05 eV on a centre and 1 point on a share nine times in ten, but another choice of orbitals often changes a share by 10 to 60% of itself, and typically moves a centre by 0.1 eV, or by 0.3 for an early metal's d and 0.7 for a metal's p."}, "notes": ["Our DFT code projects the states on free atoms' orbitals, made orthogonal by Löwdin's method, and our own script averages over energy, so counts and shares are approximate.", "A shell's centre is the mean energy of the middle 80% of its filled states, over all its element's atoms, and its marks are the means around their 10% and 90% points. Its count includes its share of the bonds, so a formally empty shell has one too.", "Energies are from the Fermi level, and states are counted down to −12 eV, or −17 for Al 3p. A shell may have gaps between its marks, so its centre is a mean and needn't be a level. Weight in a distant band can pull a mark far out, and the centre too.", "Densities of states are of both spins, and are converged to about 5%, except beside narrow peaks and in dips. Those at the Fermi level are averaged over about 0.1 eV, so beside a steep edge they take in its tail.", "The rest of the states lies in shells that aren't named, such as most elements' outer s, or in no orbital, as between the atoms. Most metals' empty p shells aren't projected on, so their neighbours' counts and shares take in part of that weight.", "The empty d shell of Sr is projected on for the shares, and not for the counts.", "The d shell of Sr is wide enough to take in part of the neighbours' states, so its weight at the Fermi level can be too high.", "These states are calculated without spin–orbit coupling, which would split Au 5d.", "The remaining notes are on the crystal's structure and ground state.", "A real form can lie above another if it is made at high pressure or temperature. DFT can also misrank two forms, as r²SCAN puts rutile above anatase, and hcp Co above bcc."], "caution": "The crystal's structure or ground state is in some doubt; see the notes after the results.", "values": {"filled_shells": {"Au 5d": {"electrons_per_atom": 9.6, "centre_eV": -5.33, "lower_mark_eV": -6.3, "upper_mark_eV": -4.2}, "Al 3p": {"electrons_per_atom": 2.5, "centre_eV": -2.96, "lower_mark_eV": -6.7, "upper_mark_eV": -0.3}}, "states_at_the_fermi_level_per_eV_per_atom": 0.45, "mean_states_per_eV_per_atom_in_ranges_from_the_fermi_level": {"−1.5 to 0 eV": 0.43, "−0.3 to 0 eV": 0.49, "0 to 0.3 eV": 0.39, "0 to 1.5 eV": 0.35}, "shares_at_the_fermi_level_percent": {"Al 3p": 49, "Sr 4d": 26, "Au 5d": 8, "the rest": 16}, "states_at_the_fermi_level_per_eV_per_atom_of_its_element": {"Sr 4d": 0.58, "Au 5d": 0.092, "Al 3p": 0.55}}, "structure": {"origin_choice": 2, "cell": {"a": 4.495, "c": 10.506}, "sites": [["Sr", "2c", 0.25, 0.25, 0.2491], ["Au", "2a", 0.75, 0.25, 0], ["Au", "2c", 0.25, 0.25, 0.6287], ["Al", "2b", 0.75, 0.25, 0.5], ["Al", "2c", 0.25, 0.25, 0.875]], "relaxed_in": "r²SCAN", "starting_structure": "a calculated one from the Materials Project"}, "ground_state": {"method": "r²SCAN", "program": "our DFT code", "energy_above_hull_meV_per_atom": 8, "magnetic_order": "none"}, "notes_on_the_results": {"notes": ["Within 1.5 eV of the Fermi level the density of states, per eV and atom and averaged over about 0.1 eV, is highest (0.55) at −0.35 eV. Within 1.5 eV of the Fermi level it is lowest (0.29) at the upper end of that range.", "The remaining notes are on the crystal's structure and ground state.", "The crystal lies 8 meV per atom above another structure of this formula, one from OQMD in space group I4/mmm."]}, "run_times": {"this_property": ["Our DFT code, r²SCAN single point with density of states, 2 runs (10 atoms, 256 k-points, 1,575-point k-mesh for the density of states): 17 to 21 s each on 16 vCPUs.", "Of these, the runs added for the analysis of the shells used 4.5 vCPU-minutes.", "Of these, the runs added for the analysis of the Fermi level used 5.6 vCPU-minutes."]}}